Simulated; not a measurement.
{"formula": "Dy3NiGaS7", "space_group": "P6_3", "property": "refractive index and optical absorption", "method": {"name": "r²SCAN by independent particles, moved to HSE06's gap, without excitons, local fields, phonons or spin–orbit coupling", "program": "our DFT code", "known_error": "We have no test on magnets or with 4f electrons held in the core, and in our tests on 54 other crystals with direct gaps over 1.2 eV, it missed the refractive index measured below the gap by 3% on average."}, "notes": ["In a magnet one shift for all transitions is crude, and those within an ion's own shell, which colour many such crystals, are missing. The 4f electrons of Dy are held in the core, so every transition from or to them is missing, and the real crystal can absorb light below these onsets.", "HSE06 can open a false gap in a magnetic chalcogenide, pnictide or intermetallic compound of V, Cr, Fe, Co or Ni that is really a metal, or make a real gap far too wide: in one of our tests three times the measured one.", "The onsets share the error of HSE06's gap. In our tests on 44 magnetic insulators of 3d metals, HSE06 missed the measured gap, mostly an edge of absorption, by 0.7 eV on average, and was usually too wide.", "Coordinates of k are in the reciprocal axes of the conventional cell.", "The remaining notes are on the crystal's structure and ground state.", "Dy is calculated as trivalent, with its 4f electrons held in the core, so their moment and levels are left out. Its PAW file is pslibrary's, regenerated with an added f projector that was set by agreement with VASP.", "r²SCAN can choose the wrong magnetic order, or give one to a crystal that really has none."], "caution": "The crystal's structure or ground state is in some doubt; see the notes after the results.", "structure": {"cell": {"a": 9.555, "c": 6.143}, "sites": [["Dy", "6c", 0.1564, 0.3763, 0], ["Ni", "2a", 0, 0, 0.3331], ["Ga", "2b", "1/3", "2/3", 0.4264], ["S", "2b", "1/3", "2/3", 0.7913], ["S", "6c", 0.0875, 0.5666, 0.2691], ["S", "6c", 0.1014, 0.2322, 0.5937]], "relaxed_in": "r²SCAN", "starting_structure": "a calculated one from the Materials Project"}, "values": {"refractive_index_at_long_wavelengths": 2.5, "electronic_permittivity": 6.25, "refractive_index_at_589_nm": 2.63, "refractive_index_at_589_nm_by_polarisation": {"across c": 2.6, "along c": 2.68}, "birefringence_at_long_wavelengths": 0.046, "birefringence_at_589_nm": 0.075, "abbe_number": 13, "onset_of_direct_absorption_at_1_per_μm_eV": 2.97, "onset_above_band_gap_eV": 0.12, "onset_of_direct_absorption_at_10_per_μm_eV": 3.08, "direct_absorption_at_589_nm_per_μm": 0, "efficiency_of_an_ideal_solar_cell_0.5_μm_thick_by_direct_absorption_percent": 4.7}, "ground_state": {"method": "r²SCAN", "program": "our DFT code", "energy_above_hull_meV_per_atom": 1, "magnetic_order_without_4f_moments": "antiferromagnetic"}, "notes_on_the_results": {"notes": ["Every transition is moved up by 1.28 eV, which makes the least direct gap 2.97 eV, as in HSE06. The band gap in HSE06 is 2.85 eV, and without phonons nothing is absorbed between the two.", "The transition across r²SCAN's least direct gap, at a point near k = (0.2, 0.07, 0.29), is weak: its Kane energy 2|p|²/m is 0.05 eV, as a mean over polarisations (0.02 across c and 0.10 along c). The first transition at that point whose mean Kane energy is 1 eV or more lies 2.09 eV higher.", "Up to 10 eV, the mean ε₂, smoothed, has peaks of 1.7 at 3.1 eV, 10 at 6.5 eV and 10 at 7.4 eV.", "Sunlight (AM1.5G) offers 2.8 mA/cm² above the band gap of 2.85 eV, of which a film 500 nm thick on a mirror, with no reflection at its front, absorbs 2.0 by direct transitions. With only the radiative loss of a perfect absorber with that gap, a film's efficiency would be 4.7%.", "The remaining notes are on the crystal's structure and ground state.", "Without a U, the gap in r²SCAN of a compound with moments on an open d shell can be several times too narrow."]}, "run_times": {"this_property": ["Our DFT code, HSE06 single point with band energies (24 atoms, 36 k-points, bands at 4 k-points, spin-polarised): 20 min on 16 vCPUs (AMD EPYC).", "Our DFT code, r²SCAN single point with independent-particle optics, 2 runs (24 atoms, 96 k-points, spin-polarised): 81 s (1 k-point for the optics, 79 empty bands) and 29 min (133 empty bands) on 16 vCPUs (AMD EPYC).", "Together these used 13 vCPU-hours."]}}